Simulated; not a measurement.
{"material": "amorphous Sc₀.₈Ba₀.₂O₁.₄ on GaN", "family": "amorphous insulators on GaN and silicon carbide", "design": {"channel": "GaN", "host": "Sc", "guest": "Ba", "share": 0.2, "nitrogen": 0}, "what": "one periodic stack of amorphous Sc₀.₈Ba₀.₂O₁.₄ and GaN(0001), with two interfaces", "formula": "Ba9Ga120Sc36H18N120O72", "method": "Quenched from the melt with the learned potential PET-MAD, and partly relaxed in r²SCAN with the channel's inner planes held. The barriers use this stack's line-up, HSE06 edges for the channel, and dielectric-dependent PBE0 edges for the vibrating glass. The channel is two mirrored halves, whose backs are capped with hydrogen and face each other across a gap.", "check_against_measurements": {"summary": "Barriers for holes were compared with 18 photoemission values from three groups, mostly of simple oxides on GaN. A change of insulator within one group's values was 0.63 eV off, against 1.03 eV for predicting no change, but among the metal oxides alone it was hardly better than predicting no change. Barriers for electrons failed the same check (1.6 eV off, no better than no change), and oxynitrides, the interface's own dipole and the other properties are unchecked.", "properties": {"barrier for holes": {"bar": "missed, with an error in a change of 0.63 eV, where 0.5 was allowed and predicting no change gives 1.03", "least_change_taken_as_resolved": "0.65 eV"}}, "failed": {"barrier for electrons": "an error in a change of 1.63 eV, against a bar of 0.50 and 1.60 for predicting no change"}}, "known_limit": "Against 12 measured cases on GaN and SiC, ten of this method's conduction edges were within about 0.8 eV, as often high as low. MgO's was about 3 eV too low, and that of an oxide of Al and Ti 1.5 eV too high. So a change in the barrier for electrons between insulators was no better than predicting none.", "caveats": ["By our own rule, a cell is partly crystallised if its cations' strongest Bragg peak is over half a perfect crystal's. Glassy ones have 0.15 to 0.4 of it, and some lie between.", "The hybrid's gaps of these glasses can miss those of real films by about 2 eV either way. Silica's is 9.9 eV against a measured 8.9 (Afanas'ev and Stesmans, 2000), and MgO's barriers on GaN are 2.3 eV for holes and 0.1 for electrons, against a measured 1.2 and 2.8 (Supardan and colleagues, 2019)."], "quench_ps": 13.8, "partly_crystallised": false, "strongest_bragg_peak_of_the_cations": 0.233, "barriers_ev": {"electrons": 1.402, "holes": 1.048}, "r2scan_gap_at_one_k_point_ev": 2.37, "largest_force_left_ev_angstrom": 0.073, "structure_from_learned_potential": {"lattice_angstrom": [[9.567, 5.524, 0.0], [-9.567, 5.524, 0.0], [0.0, 0.0, 48.12]], "sites_fractional": [["Ga", 0.0005, 0.501, 0.5843], ["Ga", 0.1664, 0.8316, 0.5837], ["Ga", 0.0051, 0.003, 0.5834], ["Ga", 0.1712, 0.3362, 0.5858], ["Ga", 0.3341, 0.6676, 0.5838], ["Ga", 0.3361, 0.1702, 0.5827], ["Ga", 0.5047, 0.5045, 0.5833], ["Ga", 0.6706, 0.8384, 0.5838], ["Ga", 0.5016, 0.0038, 0.572], ["Ga", 0.6715, 0.3418, 0.5808], ["Ga", 0.8373, 0.6708, 0.5841], ["Ga", 0.8337, 0.1681, 0.5863], ["N", 0.1676, 0.6661, 0.5698], ["N", 0.3319, 0.001, 0.5694], ["N", 0.1706, 0.1711, 0.5698], ["N", 0.3363, 0.5024, 0.5703], ["N", 0.5013, 0.8349, 0.5693], ["N", 0.5013, 0.3363, 0.5691], ["N", 0.6702, 0.6714, 0.5699], ["N", 0.8373, 0.0054, 0.571], ["N", 0.6706, 0.1716, 0.5689], ["N", 0.8395, 0.5069, 0.5691], ["N", 0.0033, 0.836, 0.5695], ["N", 0.0015, 0.333, 0.5717], ["Ga", 0.1664, 0.6661, 0.5295], ["Ga", 0.3294, 0.9998, 0.5279], ["Ga", 0.1666, 0.1678, 0.5295], ["Ga", 0.3332, 0.4993, 0.5297], ["Ga", 0.5, 0.8297, 0.5281], ["Ga", 0.4997, 0.3341, 0.5289], ["Ga", 0.6675, 0.6669, 0.5295], ["Ga", 0.8342, 0.0011, 0.53], ["Ga", 0.671, 0.1704, 0.5278], ["Ga", 0.8356, 0.5025, 0.529], ["Ga", 0.9998, 0.8334, 0.5294], ["Ga", 0.0009, 0.3334, 0.5304], ["N", 0.0, 0.5, 0.5158], ["N", 0.1667, 0.8333, 0.5158], ["N", 0.0, 0.0, 0.5158], ["N", 0.1667, 0.3333, 0.5158], ["N", 0.3333, 0.6667, 0.5158], ["N", 0.3333, 0.1667, 0.5158], ["N", 0.5, 0.5, 0.5158], ["N", 0.6667, 0.8333, 0.5158], ["N", 0.5, 0.0, 0.5158], ["N", 0.6667, 0.3333, 0.5158], ["N", 0.8333, 0.6667, 0.5158], ["N", 0.8333, 0.1667, 0.5158], ["Ga", 0.0, 0.5, 0.4751], ["Ga", 0.1667, 0.8333, 0.4751], ["Ga", 0.0, 0.0, 0.4751], ["Ga", 0.1667, 0.3333, 0.4751], ["Ga", 0.3333, 0.6667, 0.4751], ["Ga", 0.3333, 0.1667, 0.4751], ["Ga", 0.5, 0.5, 0.4751], ["Ga", 0.6667, 0.8333, 0.4751], ["Ga", 0.5, 0.0, 0.4751], ["Ga", 0.6667, 0.3333, 0.4751], ["Ga", 0.8333, 0.6667, 0.4751], ["Ga", 0.8333, 0.1667, 0.4751], ["N", 0.1667, 0.6667, 0.4618], ["N", 0.3333, 1.0, 0.4618], ["N", 0.1667, 0.1667, 0.4618], ["N", 0.3333, 0.5, 0.4618], ["N", 0.5, 0.8333, 0.4618], ["N", 0.5, 0.3333, 0.4618], ["N", 0.6667, 0.6667, 0.4618], ["N", 0.8333, 1.0, 0.4618], ["N", 0.6667, 0.1667, 0.4618], ["N", 0.8333, 0.5, 0.4618], ["N", 0.0, 0.8333, 0.4618], ["N", 1.0, 0.3333, 0.4618], ["Ga", 0.1667, 0.6667, 0.4212], ["Ga", 0.3333, 1.0, 0.4212], ["Ga", 0.1667, 0.1667, 0.4212], ["Ga", 0.3333, 0.5, 0.4212], ["Ga", 0.5, 0.8333, 0.4212], ["Ga", 0.5, 0.3333, 0.4212], ["Ga", 0.6667, 0.6667, 0.4212], ["Ga", 0.8333, 1.0, 0.4212], ["Ga", 0.6667, 0.1667, 0.4212], ["Ga", 0.8333, 0.5, 0.4212], ["Ga", 0.0, 0.8333, 0.4212], ["Ga", 1.0, 0.3333, 0.4212], ["N", 0.0, 0.5, 0.4079], ["N", 0.1667, 0.8333, 0.4079], ["N", 0.0, 0.0, 0.4079], ["N", 0.1667, 0.3333, 0.4079], ["N", 0.3333, 0.6667, 0.4079], ["N", 0.3333, 0.1667, 0.4079], ["N", 0.5, 0.5, 0.4079], ["N", 0.6667, 0.8333, 0.4079], ["N", 0.5, 0.0, 0.4079], ["N", 0.6667, 0.3333, 0.4079], ["N", 0.8333, 0.6667, 0.4079], ["N", 0.8333, 0.1667, 0.4079], ["Ga", 0.0, 0.5, 0.3672], ["Ga", 0.1667, 0.8333, 0.3672], ["Ga", 0.0, 0.0, 0.3672], ["Ga", 0.1667, 0.3333, 0.3672], ["Ga", 0.3333, 0.6667, 0.3672], ["Ga", 0.3333, 0.1667, 0.3672], ["Ga", 0.5, 0.5, 0.3672], ["Ga", 0.6667, 0.8333, 0.3672], ["Ga", 0.5, 0.0, 0.3672], ["Ga", 0.6667, 0.3333, 0.3672], ["Ga", 0.8333, 0.6667, 0.3672], ["Ga", 0.8333, 0.1667, 0.3672], ["N", 0.1667, 0.6667, 0.3539], ["N", 0.3333, 1.0, 0.3539], ["N", 0.1667, 0.1667, 0.3539], ["N", 0.3333, 0.5, 0.3539], ["N", 0.5, 0.8333, 0.3539], ["N", 0.5, 0.3333, 0.3539], ["N", 0.6667, 0.6667, 0.3539], ["N", 0.8333, 1.0, 0.3539], ["N", 0.6667, 0.1667, 0.3539], ["N", 0.8333, 0.5, 0.3539], ["N", 0.0, 0.8333, 0.3539], ["N", 1.0, 0.3333, 0.3539], ["H", 0.3333, 1.0, 0.3327], ["H", 0.1667, 0.1667, 0.3327], ["H", 0.3333, 0.5, 0.3327], ["H", 0.5, 0.8333, 0.3327], ["H", 0.6667, 0.6667, 0.3327], ["H", 0.6667, 0.1667, 0.3327], ["H", 0.8333, 0.5, 0.3327], ["H", 0.0, 0.8333, 0.3327], ["H", 1.0, 0.3333, 0.3327], ["Ga", 0.9956, 0.5001, 0.0002], ["Ga", 0.1644, 0.8331, 0.0007], ["Ga", 0.9988, 0.0052, 0.0012], ["Ga", 0.1619, 0.3344, 0.9988], ["Ga", 0.3319, 0.6657, 0.0004], ["Ga", 0.3338, 0.167, 0.0002], ["Ga", 0.4929, 0.498, 0.9977], ["Ga", 0.6681, 0.8327, 0.9992], ["Ga", 0.4961, 0.9959, 0.0006], ["Ga", 0.6635, 0.333, 0.0014], ["Ga", 0.8296, 0.6659, 0.9974], ["Ga", 0.8305, 0.1657, 0.0005], ["N", 0.1647, 0.6668, 0.0131], ["N", 0.3308, 0.9985, 0.0134], ["N", 0.1675, 0.1708, 0.0132], ["N", 0.3285, 0.4984, 0.0129], ["N", 0.4987, 0.8312, 0.0132], ["N", 0.4967, 0.3348, 0.0132], ["N", 0.6631, 0.6627, 0.012], ["N", 0.8314, 0.0004, 0.0137], ["N", 0.662, 0.1636, 0.0136], ["N", 0.8312, 0.5025, 0.013], ["N", 0.9966, 0.8336, 0.0125], ["N", 0.9974, 0.3342, 0.0133], ["Ga", 0.1667, 0.6665, 0.0539], ["Ga", 0.3333, 0.0, 0.0541], ["Ga", 0.1672, 0.1678, 0.0538], ["Ga", 0.333, 0.4994, 0.0536], ["Ga", 0.5002, 0.8331, 0.0538], ["Ga", 0.4995, 0.3341, 0.0538], ["Ga", 0.6662, 0.6656, 0.053], ["Ga", 0.8327, 0.9999, 0.0541], ["Ga", 0.6662, 0.1661, 0.0541], ["Ga", 0.8334, 0.501, 0.0537], ["Ga", 0.999, 0.8328, 0.0536], ["Ga", 0.0002, 0.3335, 0.0538], ["N", 0.0, 0.5, 0.0673], ["N", 0.1667, 0.8333, 0.0673], ["N", 0.0, 0.0, 0.0673], ["N", 0.1667, 0.3333, 0.0673], ["N", 0.3333, 0.6667, 0.0673], ["N", 0.3333, 0.1667, 0.0673], ["N", 0.5, 0.5, 0.0673], ["N", 0.6667, 0.8333, 0.0673], ["N", 0.5, 0.0, 0.0673], ["N", 0.6667, 0.3333, 0.0673], ["N", 0.8333, 0.6667, 0.0673], ["N", 0.8333, 0.1667, 0.0673], ["Ga", 0.0, 0.5, 0.1079], ["Ga", 0.1667, 0.8333, 0.1079], ["Ga", 0.0, 0.0, 0.1079], ["Ga", 0.1667, 0.3333, 0.1079], ["Ga", 0.3333, 0.6667, 0.1079], ["Ga", 0.3333, 0.1667, 0.1079], ["Ga", 0.5, 0.5, 0.1079], ["Ga", 0.6667, 0.8333, 0.1079], ["Ga", 0.5, 0.0, 0.1079], ["Ga", 0.6667, 0.3333, 0.1079], ["Ga", 0.8333, 0.6667, 0.1079], ["Ga", 0.8333, 0.1667, 0.1079], ["N", 0.1667, 0.6667, 0.1212], ["N", 0.3333, 1.0, 0.1212], ["N", 0.1667, 0.1667, 0.1212], ["N", 0.3333, 0.5, 0.1212], ["N", 0.5, 0.8333, 0.1212], ["N", 0.5, 0.3333, 0.1212], ["N", 0.6667, 0.6667, 0.1212], ["N", 0.8333, 1.0, 0.1212], ["N", 0.6667, 0.1667, 0.1212], ["N", 0.8333, 0.5, 0.1212], ["N", 0.0, 0.8333, 0.1212], ["N", 1.0, 0.3333, 0.1212], ["Ga", 0.1667, 0.6667, 0.1619], ["Ga", 0.3333, 1.0, 0.1619], ["Ga", 0.1667, 0.1667, 0.1619], ["Ga", 0.3333, 0.5, 0.1619], ["Ga", 0.5, 0.8333, 0.1619], ["Ga", 0.5, 0.3333, 0.1619], ["Ga", 0.6667, 0.6667, 0.1619], ["Ga", 0.8333, 1.0, 0.1619], ["Ga", 0.6667, 0.1667, 0.1619], ["Ga", 0.8333, 0.5, 0.1619], ["Ga", 0.0, 0.8333, 0.1619], ["Ga", 1.0, 0.3333, 0.1619], ["N", 0.0, 0.5, 0.1752], ["N", 0.1667, 0.8333, 0.1752], ["N", 0.0, 0.0, 0.1752], ["N", 0.1667, 0.3333, 0.1752], ["N", 0.3333, 0.6667, 0.1752], ["N", 0.3333, 0.1667, 0.1752], ["N", 0.5, 0.5, 0.1752], ["N", 0.6667, 0.8333, 0.1752], ["N", 0.5, 0.0, 0.1752], ["N", 0.6667, 0.3333, 0.1752], ["N", 0.8333, 0.6667, 0.1752], ["N", 0.8333, 0.1667, 0.1752], ["Ga", 0.0, 0.5, 0.2159], ["Ga", 0.1667, 0.8333, 0.2159], ["Ga", 0.0, 0.0, 0.2159], ["Ga", 0.1667, 0.3333, 0.2159], ["Ga", 0.3333, 0.6667, 0.2159], ["Ga", 0.3333, 0.1667, 0.2159], ["Ga", 0.5, 0.5, 0.2159], ["Ga", 0.6667, 0.8333, 0.2159], ["Ga", 0.5, 0.0, 0.2159], ["Ga", 0.6667, 0.3333, 0.2159], ["Ga", 0.8333, 0.6667, 0.2159], ["Ga", 0.8333, 0.1667, 0.2159], ["N", 0.1667, 0.6667, 0.2292], ["N", 0.3333, 1.0, 0.2292], ["N", 0.1667, 0.1667, 0.2292], ["N", 0.3333, 0.5, 0.2292], ["N", 0.5, 0.8333, 0.2292], ["N", 0.5, 0.3333, 0.2292], ["N", 0.6667, 0.6667, 0.2292], ["N", 0.8333, 1.0, 0.2292], ["N", 0.6667, 0.1667, 0.2292], ["N", 0.8333, 0.5, 0.2292], ["N", 0.0, 0.8333, 0.2292], ["N", 1.0, 0.3333, 0.2292], ["H", 0.3333, 1.0, 0.2504], ["H", 0.1667, 0.1667, 0.2504], ["H", 0.3333, 0.5, 0.2504], ["H", 0.5, 0.8333, 0.2504], ["H", 0.6667, 0.6667, 0.2504], ["H", 0.6667, 0.1667, 0.2504], ["H", 0.8333, 0.5, 0.2504], ["H", 0.0, 0.8333, 0.2504], ["H", 1.0, 0.3333, 0.2504], ["Ba", 0.8336, 0.5851, 0.6976], ["Sc", 0.5146, 0.3289, 0.6408], ["Sc", 0.6803, 0.0906, 0.7661], ["O", 0.902, 0.3777, 0.6827], ["Sc", 0.4169, 0.8042, 0.8843], ["O", 0.3529, 0.1712, 0.6214], ["Sc", 0.5294, 0.1488, 0.7032], ["Sc", 0.6346, 0.1419, 0.8839], ["Sc", 0.3339, 0.7973, 0.7688], ["Sc", 0.2065, 0.9009, 0.699], ["O", 0.1606, 0.8294, 0.9608], ["O", 0.3224, 0.4374, 0.73], ["O", 0.7928, 0.1706, 0.6234], ["O", 0.3571, 0.329, 0.6672], ["O", 0.7988, 0.1959, 0.8586], ["O", 0.118, 0.6554, 0.7822], ["Sc", 0.8526, 0.2152, 0.707], ["O", 0.5961, 0.3871, 0.716], ["O", 0.7039, 0.403, 0.7983], ["O", 0.8285, 0.1834, 0.9626], ["O", 0.7939, 0.2833, 0.9141], ["O", 0.6536, 0.8427, 0.6214], ["O", 0.5207, 0.5096, 0.622], ["O", 0.8409, 0.8062, 0.6715], ["Sc", 0.8156, 0.3349, 0.6431], ["O", 0.3984, 0.9665, 0.6849], ["Sc", 0.9748, 0.457, 0.7797], ["O", 0.1369, 0.4951, 0.9151], ["Sc", 0.7751, 0.8379, 0.7731], ["O", 0.5614, 0.1773, 0.7521], ["O", 0.2766, 0.3216, 0.9085], ["O", 0.0827, 0.7344, 0.6727], ["O", 0.4629, 0.4854, 0.9597], ["Sc", 0.3541, 0.5173, 0.6478], ["Sc", 0.9313, 0.9345, 0.7042], ["O", 0.5967, 0.9635, 0.9057], ["Sc", 0.3586, 0.1408, 0.7604], ["O", 0.6501, 0.7775, 0.8083], ["Sc", 0.3996, 0.3437, 0.7083], ["O", 0.9568, 0.8467, 0.785], ["O", 0.0046, 0.5095, 0.9614], ["Ba", 0.3073, 0.1456, 0.8724], ["O", 0.45, 0.6712, 0.9109], ["Ba", 0.1395, 0.5191, 0.7168], ["O", 0.8595, 0.2667, 0.7482], ["O", 0.1485, 0.33, 0.9592], ["O", 0.3703, 0.6297, 0.776], ["Ba", 0.5262, 0.9743, 0.6413], ["O", 0.8446, 0.6821, 0.9585], ["O", 0.9797, 0.1375, 0.7158], ["Ba", 0.6398, 0.4728, 0.9291], ["Ba", 0.1516, 0.4036, 0.8647], ["Ba", 0.8239, 0.0031, 0.8355], ["O", 0.7644, 0.8265, 0.7319], ["Sc", 0.3243, 0.4955, 0.9333], ["O", 0.6047, 0.2485, 0.6659], ["Sc", 0.4466, 0.6735, 0.8147], ["O", 0.6648, 0.0706, 0.7026], ["O", 0.3311, 0.6675, 0.6218], ["O", 0.0162, 0.0209, 0.9626], ["O", 0.4005, 0.4606, 0.8164], ["O", 0.5308, 0.632, 0.6705], ["Ba", 0.5261, 0.7877, 0.7104], ["O", 0.6815, 0.3631, 0.6182], ["Sc", 0.1904, 0.1663, 0.6438], ["Sc", 0.0154, 0.8433, 0.6448], ["O", 0.3311, 0.6665, 0.9609], ["O", 0.0849, 0.0536, 0.8379], ["Sc", 0.0487, 0.7649, 0.7579], ["O", 0.6579, 0.3247, 0.9637], ["Sc", 0.0059, 0.8598, 0.9451], ["O", 0.3268, 0.6564, 0.8528], ["O", 0.5353, 0.9054, 0.757], ["O", 0.1195, 0.0086, 0.6738], ["Sc", 0.5265, 0.8297, 0.94], ["O", 0.5848, 0.2757, 0.8495], ["O", 0.8823, 0.5454, 0.7506], ["O", 0.6705, 0.838, 0.9617], ["O", 0.9685, 0.4468, 0.8218], ["O", 0.9904, 0.494, 0.623], ["O", 0.1584, 0.0046, 0.9178], ["Sc", 0.7622, 0.3076, 0.8297], ["O", 0.1958, 0.335, 0.6239], ["Sc", 0.9681, 0.3453, 0.9388], ["O", 0.2403, 0.5712, 0.6711], ["Sc", 0.3354, 0.0013, 0.9355], ["O", 0.1081, 0.3827, 0.7718], ["Sc", 0.0113, 0.187, 0.7572], ["O", 0.6658, 0.1251, 0.8069], ["O", 0.1822, 0.1764, 0.7717], ["Sc", 0.1337, 0.0254, 0.8005], ["Sc", 0.1898, 0.18, 0.9411], ["O", 0.0384, 0.0101, 0.6208], ["O", 0.2883, 0.8186, 0.9122], ["O", 0.4503, 0.9828, 0.8615], ["O", 0.3381, 0.1373, 0.719], ["Ba", 0.1362, 0.7107, 0.8319], ["Sc", 0.1556, 0.6476, 0.6438], ["O", 0.1683, 0.8202, 0.6216], ["Sc", 0.4711, 0.0374, 0.822], ["O", 0.3673, 0.1436, 0.8113], ["Sc", 0.6819, 0.7082, 0.6423], ["O", 0.386, 0.8406, 0.8099], ["Sc", 0.6662, 0.3911, 0.7562], ["O", 0.4965, 0.1545, 0.9138], ["O", 0.236, 0.9405, 0.7751], ["O", 0.3255, 0.1494, 0.9618], ["O", 0.4724, 0.3588, 0.7701], ["O", 0.2269, 0.7747, 0.7312], ["O", 0.0249, 0.8453, 0.7225], ["Sc", 0.3154, 0.4262, 0.7722], ["O", 0.8482, 0.0435, 0.7789], ["Sc", 0.6563, 0.1704, 0.944], ["Sc", 0.1739, 0.6627, 0.9399], ["Sc", 0.5099, 0.3552, 0.8128], ["O", 0.4879, 0.9852, 0.961], ["O", 0.8428, 0.6949, 0.622]]}, "structure_after_r2scan": {"lattice_angstrom": [[9.567, 5.524, 0.0], [-9.567, 5.524, 0.0], [0.0, 0.0, 48.12]], "sites_fractional": [["Ga", 0.9995, 0.4987, 0.5845], ["Ga", 0.1662, 0.8297, 0.584], ["Ga", 0.0057, 0.0016, 0.5839], ["Ga", 0.1714, 0.3344, 0.586], ["Ga", 0.3332, 0.6652, 0.5839], ["Ga", 0.3364, 0.1691, 0.5831], ["Ga", 0.505, 0.5035, 0.5838], ["Ga", 0.6702, 0.8373, 0.5841], ["Ga", 0.5021, 0.003, 0.5722], ["Ga", 0.6712, 0.3408, 0.5812], ["Ga", 0.8373, 0.6698, 0.5844], ["Ga", 0.833, 0.1663, 0.5863], ["N", 0.1669, 0.6642, 0.57], ["N", 0.3319, 0.9999, 0.5695], ["N", 0.1709, 0.1697, 0.57], ["N", 0.3365, 0.5009, 0.5705], ["N", 0.5008, 0.8335, 0.5694], ["N", 0.5013, 0.3355, 0.5694], ["N", 0.6702, 0.6705, 0.5701], ["N", 0.8375, 0.0038, 0.5711], ["N", 0.6707, 0.1712, 0.5689], ["N", 0.8389, 0.5056, 0.5693], ["N", 0.0037, 0.8349, 0.5698], ["N", 0.0015, 0.3314, 0.5718], ["Ga", 0.1661, 0.6658, 0.5297], ["Ga", 0.3293, 0.9998, 0.5282], ["Ga", 0.1666, 0.1676, 0.5297], ["Ga", 0.3333, 0.499, 0.53], ["Ga", 0.4999, 0.8295, 0.5283], ["Ga", 0.4998, 0.3342, 0.5291], ["Ga", 0.6675, 0.6668, 0.5298], ["Ga", 0.8345, 0.0011, 0.5302], ["Ga", 0.6711, 0.1706, 0.528], ["Ga", 0.8356, 0.5025, 0.5292], ["Ga", 0.9998, 0.8333, 0.5296], ["Ga", 0.001, 0.3333, 0.5306], ["N", 0.0, 0.5, 0.5158], ["N", 0.1667, 0.8333, 0.5158], ["N", 0.0, 0.0, 0.5158], ["N", 0.1667, 0.3333, 0.5158], ["N", 0.3333, 0.6667, 0.5158], ["N", 0.3333, 0.1667, 0.5158], ["N", 0.5, 0.5, 0.5158], ["N", 0.6667, 0.8333, 0.5158], ["N", 0.5, 0.0, 0.5158], ["N", 0.6667, 0.3333, 0.5158], ["N", 0.8333, 0.6667, 0.5158], ["N", 0.8333, 0.1667, 0.5158], ["Ga", 0.0, 0.5, 0.4751], ["Ga", 0.1667, 0.8333, 0.4751], ["Ga", 0.0, 0.0, 0.4751], ["Ga", 0.1667, 0.3333, 0.4751], ["Ga", 0.3333, 0.6667, 0.4751], ["Ga", 0.3333, 0.1667, 0.4751], ["Ga", 0.5, 0.5, 0.4751], ["Ga", 0.6667, 0.8333, 0.4751], ["Ga", 0.5, 0.0, 0.4751], ["Ga", 0.6667, 0.3333, 0.4751], ["Ga", 0.8333, 0.6667, 0.4751], ["Ga", 0.8333, 0.1667, 0.4751], ["N", 0.1667, 0.6667, 0.4618], ["N", 0.3333, 1.0, 0.4618], ["N", 0.1667, 0.1667, 0.4618], ["N", 0.3333, 0.5, 0.4618], ["N", 0.5, 0.8333, 0.4618], ["N", 0.5, 0.3333, 0.4618], ["N", 0.6667, 0.6667, 0.4618], ["N", 0.8333, 1.0, 0.4618], ["N", 0.6667, 0.1667, 0.4618], ["N", 0.8333, 0.5, 0.4618], ["N", 0.0, 0.8333, 0.4618], ["N", 1.0, 0.3333, 0.4618], ["Ga", 0.1667, 0.6667, 0.4212], ["Ga", 0.3333, 1.0, 0.4212], ["Ga", 0.1667, 0.1667, 0.4212], ["Ga", 0.3333, 0.5, 0.4212], ["Ga", 0.5, 0.8333, 0.4212], ["Ga", 0.5, 0.3333, 0.4212], ["Ga", 0.6667, 0.6667, 0.4212], ["Ga", 0.8333, 1.0, 0.4212], ["Ga", 0.6667, 0.1667, 0.4212], ["Ga", 0.8333, 0.5, 0.4212], ["Ga", 0.0, 0.8333, 0.4212], ["Ga", 1.0, 0.3333, 0.4212], ["N", 0.0, 0.5, 0.4079], ["N", 0.1667, 0.8333, 0.4079], ["N", 0.0, 0.0, 0.4079], ["N", 0.1667, 0.3333, 0.4079], ["N", 0.3333, 0.6667, 0.4079], ["N", 0.3333, 0.1667, 0.4079], ["N", 0.5, 0.5, 0.4079], ["N", 0.6667, 0.8333, 0.4079], ["N", 0.5, 0.0, 0.4079], ["N", 0.6667, 0.3333, 0.4079], ["N", 0.8333, 0.6667, 0.4079], ["N", 0.8333, 0.1667, 0.4079], ["Ga", 0.0, 0.5, 0.3672], ["Ga", 0.1667, 0.8333, 0.3672], ["Ga", 0.0, 0.0, 0.3672], ["Ga", 0.1667, 0.3333, 0.3672], ["Ga", 0.3333, 0.6667, 0.3672], ["Ga", 0.3333, 0.1667, 0.3672], ["Ga", 0.5, 0.5, 0.3672], ["Ga", 0.6667, 0.8333, 0.3672], ["Ga", 0.5, 0.0, 0.3672], ["Ga", 0.6667, 0.3333, 0.3672], ["Ga", 0.8333, 0.6667, 0.3672], ["Ga", 0.8333, 0.1667, 0.3672], ["N", 0.1667, 0.6667, 0.3539], ["N", 0.3333, 1.0, 0.3539], ["N", 0.1667, 0.1667, 0.3539], ["N", 0.3333, 0.5, 0.3539], ["N", 0.5, 0.8333, 0.3539], ["N", 0.5, 0.3333, 0.3539], ["N", 0.6667, 0.6667, 0.3539], ["N", 0.8333, 1.0, 0.3539], ["N", 0.6667, 0.1667, 0.3539], ["N", 0.8333, 0.5, 0.3539], ["N", 0.0, 0.8333, 0.3539], ["N", 1.0, 0.3333, 0.3539], ["H", 0.3333, 1.0, 0.3327], ["H", 0.1667, 0.1667, 0.3327], ["H", 0.3333, 0.5, 0.3327], ["H", 0.5, 0.8333, 0.3327], ["H", 0.6667, 0.6667, 0.3327], ["H", 0.6667, 0.1667, 0.3327], ["H", 0.8333, 0.5, 0.3327], ["H", 0.0, 0.8333, 0.3327], ["H", 1.0, 0.3333, 0.3327], ["Ga", 0.9958, 0.4991, 0.0001], ["Ga", 0.1648, 0.832, 0.0008], ["Ga", 0.9988, 0.0039, 0.0013], ["Ga", 0.1622, 0.333, 0.9988], ["Ga", 0.3321, 0.6645, 0.0006], ["Ga", 0.3338, 0.1661, 0.0002], ["Ga", 0.4937, 0.4971, 0.9978], ["Ga", 0.6684, 0.8317, 0.9995], ["Ga", 0.4964, 0.995, 0.0007], ["Ga", 0.6634, 0.331, 0.0012], ["Ga", 0.8291, 0.6637, 0.9973], ["Ga", 0.8312, 0.1651, 0.0004], ["N", 0.1651, 0.6658, 0.0132], ["N", 0.3313, 0.9979, 0.0135], ["N", 0.1676, 0.1698, 0.0132], ["N", 0.3289, 0.4974, 0.0129], ["N", 0.499, 0.8303, 0.0133], ["N", 0.497, 0.3336, 0.0133], ["N", 0.6635, 0.6617, 0.0122], ["N", 0.832, 0.9999, 0.0138], ["N", 0.6627, 0.1623, 0.0138], ["N", 0.8312, 0.5007, 0.013], ["N", 0.9967, 0.8323, 0.0124], ["N", 0.998, 0.3335, 0.0133], ["Ga", 0.1666, 0.6664, 0.0539], ["Ga", 0.3333, 0.0, 0.054], ["Ga", 0.1672, 0.1678, 0.0538], ["Ga", 0.333, 0.4992, 0.0535], ["Ga", 0.5002, 0.833, 0.0538], ["Ga", 0.4995, 0.334, 0.0537], ["Ga", 0.6663, 0.6654, 0.053], ["Ga", 0.8328, 0.9999, 0.0541], ["Ga", 0.6662, 0.166, 0.0541], ["Ga", 0.8332, 0.5009, 0.0536], ["Ga", 0.9988, 0.8325, 0.0535], ["Ga", 0.0002, 0.3335, 0.0537], ["N", 0.0, 0.5, 0.0673], ["N", 0.1667, 0.8333, 0.0673], ["N", 0.0, 0.0, 0.0673], ["N", 0.1667, 0.3333, 0.0673], ["N", 0.3333, 0.6667, 0.0673], ["N", 0.3333, 0.1667, 0.0673], ["N", 0.5, 0.5, 0.0673], ["N", 0.6667, 0.8333, 0.0673], ["N", 0.5, 0.0, 0.0673], ["N", 0.6667, 0.3333, 0.0673], ["N", 0.8333, 0.6667, 0.0673], ["N", 0.8333, 0.1667, 0.0673], ["Ga", 0.0, 0.5, 0.1079], ["Ga", 0.1667, 0.8333, 0.1079], ["Ga", 0.0, 0.0, 0.1079], ["Ga", 0.1667, 0.3333, 0.1079], ["Ga", 0.3333, 0.6667, 0.1079], ["Ga", 0.3333, 0.1667, 0.1079], ["Ga", 0.5, 0.5, 0.1079], ["Ga", 0.6667, 0.8333, 0.1079], ["Ga", 0.5, 0.0, 0.1079], ["Ga", 0.6667, 0.3333, 0.1079], ["Ga", 0.8333, 0.6667, 0.1079], ["Ga", 0.8333, 0.1667, 0.1079], ["N", 0.1667, 0.6667, 0.1212], ["N", 0.3333, 1.0, 0.1212], ["N", 0.1667, 0.1667, 0.1212], ["N", 0.3333, 0.5, 0.1212], ["N", 0.5, 0.8333, 0.1212], ["N", 0.5, 0.3333, 0.1212], ["N", 0.6667, 0.6667, 0.1212], ["N", 0.8333, 1.0, 0.1212], ["N", 0.6667, 0.1667, 0.1212], ["N", 0.8333, 0.5, 0.1212], ["N", 0.0, 0.8333, 0.1212], ["N", 1.0, 0.3333, 0.1212], ["Ga", 0.1667, 0.6667, 0.1619], ["Ga", 0.3333, 1.0, 0.1619], ["Ga", 0.1667, 0.1667, 0.1619], ["Ga", 0.3333, 0.5, 0.1619], ["Ga", 0.5, 0.8333, 0.1619], ["Ga", 0.5, 0.3333, 0.1619], ["Ga", 0.6667, 0.6667, 0.1619], ["Ga", 0.8333, 1.0, 0.1619], ["Ga", 0.6667, 0.1667, 0.1619], ["Ga", 0.8333, 0.5, 0.1619], ["Ga", 0.0, 0.8333, 0.1619], ["Ga", 1.0, 0.3333, 0.1619], ["N", 0.0, 0.5, 0.1752], ["N", 0.1667, 0.8333, 0.1752], ["N", 0.0, 0.0, 0.1752], ["N", 0.1667, 0.3333, 0.1752], ["N", 0.3333, 0.6667, 0.1752], ["N", 0.3333, 0.1667, 0.1752], ["N", 0.5, 0.5, 0.1752], ["N", 0.6667, 0.8333, 0.1752], ["N", 0.5, 0.0, 0.1752], ["N", 0.6667, 0.3333, 0.1752], ["N", 0.8333, 0.6667, 0.1752], ["N", 0.8333, 0.1667, 0.1752], ["Ga", 0.0, 0.5, 0.2159], ["Ga", 0.1667, 0.8333, 0.2159], ["Ga", 0.0, 0.0, 0.2159], ["Ga", 0.1667, 0.3333, 0.2159], ["Ga", 0.3333, 0.6667, 0.2159], ["Ga", 0.3333, 0.1667, 0.2159], ["Ga", 0.5, 0.5, 0.2159], ["Ga", 0.6667, 0.8333, 0.2159], ["Ga", 0.5, 0.0, 0.2159], ["Ga", 0.6667, 0.3333, 0.2159], ["Ga", 0.8333, 0.6667, 0.2159], ["Ga", 0.8333, 0.1667, 0.2159], ["N", 0.1667, 0.6667, 0.2292], ["N", 0.3333, 1.0, 0.2292], ["N", 0.1667, 0.1667, 0.2292], ["N", 0.3333, 0.5, 0.2292], ["N", 0.5, 0.8333, 0.2292], ["N", 0.5, 0.3333, 0.2292], ["N", 0.6667, 0.6667, 0.2292], ["N", 0.8333, 1.0, 0.2292], ["N", 0.6667, 0.1667, 0.2292], ["N", 0.8333, 0.5, 0.2292], ["N", 0.0, 0.8333, 0.2292], ["N", 1.0, 0.3333, 0.2292], ["H", 0.3333, 1.0, 0.2504], ["H", 0.1667, 0.1667, 0.2504], ["H", 0.3333, 0.5, 0.2504], ["H", 0.5, 0.8333, 0.2504], ["H", 0.6667, 0.6667, 0.2504], ["H", 0.6667, 0.1667, 0.2504], ["H", 0.8333, 0.5, 0.2504], ["H", 0.0, 0.8333, 0.2504], ["H", 1.0, 0.3333, 0.2504], ["Ba", 0.8345, 0.5825, 0.6982], ["Sc", 0.5161, 0.3278, 0.6418], ["Sc", 0.6844, 0.0889, 0.7636], ["O", 0.9018, 0.3737, 0.6827], ["Sc", 0.4196, 0.8051, 0.8849], ["O", 0.3563, 0.1701, 0.6217], ["Sc", 0.534, 0.1475, 0.7045], ["Sc", 0.6317, 0.1416, 0.8838], ["Sc", 0.3352, 0.7914, 0.7693], ["Sc", 0.2115, 0.897, 0.6996], ["O", 0.1605, 0.8264, 0.9612], ["O", 0.3146, 0.4234, 0.7311], ["O", 0.7886, 0.1655, 0.6232], ["O", 0.3591, 0.3274, 0.6676], ["O", 0.789, 0.1866, 0.8583], ["O", 0.1209, 0.6497, 0.7823], ["Sc", 0.8609, 0.2163, 0.7079], ["O", 0.5947, 0.387, 0.7166], ["O", 0.7028, 0.4025, 0.7992], ["O", 0.83, 0.1811, 0.9626], ["O", 0.7925, 0.2824, 0.9143], ["O", 0.6517, 0.842, 0.6216], ["O", 0.5225, 0.5085, 0.6224], ["O", 0.8447, 0.8055, 0.6717], ["Sc", 0.8133, 0.3292, 0.6435], ["O", 0.4085, 0.9607, 0.686], ["Sc", 0.978, 0.451, 0.7801], ["O", 0.1393, 0.4919, 0.9158], ["Sc", 0.7817, 0.838, 0.7733], ["O", 0.5662, 0.1806, 0.7527], ["O", 0.2781, 0.3179, 0.9089], ["O", 0.0856, 0.7317, 0.6729], ["O", 0.464, 0.4825, 0.9599], ["Sc", 0.3561, 0.5155, 0.6481], ["Sc", 0.9362, 0.9325, 0.7048], ["O", 0.5944, 0.9646, 0.9073], ["Sc", 0.3617, 0.1365, 0.7613], ["O", 0.6568, 0.7779, 0.8082], ["Sc", 0.3958, 0.3347, 0.7091], ["O", 0.9619, 0.8444, 0.7854], ["O", 0.0057, 0.5069, 0.9616], ["Ba", 0.3054, 0.1329, 0.8723], ["O", 0.4492, 0.6687, 0.9112], ["Ba", 0.1439, 0.5176, 0.7173], ["O", 0.8758, 0.2741, 0.7482], ["O", 0.1493, 0.3263, 0.9594], ["O", 0.374, 0.6247, 0.7765], ["Ba", 0.5099, 0.9672, 0.6397], ["O", 0.8435, 0.6757, 0.9585], ["O", 0.9852, 0.1354, 0.7157], ["Ba", 0.6349, 0.4594, 0.9287], ["Ba", 0.1829, 0.4073, 0.8641], ["Ba", 0.8298, 0.0101, 0.8339], ["O", 0.7694, 0.8263, 0.7321], ["Sc", 0.3245, 0.4917, 0.9339], ["O", 0.6054, 0.243, 0.6665], ["Sc", 0.4534, 0.6741, 0.8149], ["O", 0.6705, 0.0744, 0.7107], ["O", 0.3299, 0.6635, 0.6219], ["O", 0.0147, 0.016, 0.9628], ["O", 0.4023, 0.4577, 0.8182], ["O", 0.5323, 0.6341, 0.6704], ["Ba", 0.5303, 0.7899, 0.7109], ["O", 0.6806, 0.3601, 0.6187], ["Sc", 0.1927, 0.1642, 0.6443], ["Sc", 0.0181, 0.8415, 0.6454], ["O", 0.3312, 0.6636, 0.9612], ["O", 0.0895, 0.0536, 0.8381], ["Sc", 0.0504, 0.7603, 0.7584], ["O", 0.654, 0.3152, 0.9638], ["Sc", 0.0039, 0.8544, 0.9456], ["O", 0.3373, 0.6585, 0.8533], ["O", 0.5356, 0.9011, 0.7581], ["O", 0.1254, 0.0062, 0.674], ["Sc", 0.5259, 0.8255, 0.9406], ["O", 0.5865, 0.2758, 0.8503], ["O", 0.8829, 0.5451, 0.7512], ["O", 0.6718, 0.8361, 0.9621], ["O", 0.9675, 0.4422, 0.8219], ["O", 0.9886, 0.4897, 0.6231], ["O", 0.1543, 0.9976, 0.9181], ["Sc", 0.7623, 0.3048, 0.8296], ["O", 0.1986, 0.3321, 0.6238], ["Sc", 0.9681, 0.3434, 0.9384], ["O", 0.239, 0.5659, 0.6712], ["Sc", 0.3345, 0.9981, 0.936], ["O", 0.1126, 0.3762, 0.7752], ["Sc", 0.0188, 0.1873, 0.7574], ["O", 0.6696, 0.1259, 0.8053], ["O", 0.1854, 0.1697, 0.772], ["Sc", 0.1387, 0.0215, 0.8009], ["Sc", 0.1867, 0.1742, 0.9409], ["O", 0.0417, 0.0087, 0.6211], ["O", 0.2866, 0.8158, 0.9123], ["O", 0.4521, 0.9807, 0.8615], ["O", 0.3411, 0.1296, 0.7194], ["Ba", 0.1386, 0.7038, 0.8321], ["Sc", 0.1541, 0.6416, 0.6441], ["O", 0.1723, 0.8187, 0.6218], ["Sc", 0.4756, 0.0314, 0.8213], ["O", 0.3701, 0.1377, 0.8115], ["Sc", 0.6846, 0.7102, 0.6427], ["O", 0.3886, 0.8339, 0.8103], ["Sc", 0.666, 0.3922, 0.7572], ["O", 0.494, 0.1527, 0.9142], ["O", 0.2405, 0.9351, 0.7758], ["O", 0.3227, 0.1459, 0.962], ["O", 0.4716, 0.3544, 0.7714], ["O", 0.2302, 0.7711, 0.7314], ["O", 0.0305, 0.8427, 0.7227], ["Sc", 0.3177, 0.4213, 0.7736], ["O", 0.8523, 0.0426, 0.778], ["Sc", 0.6564, 0.1626, 0.9436], ["Sc", 0.1744, 0.6594, 0.9399], ["Sc", 0.5106, 0.3504, 0.8142], ["O", 0.4861, 0.981, 0.9614], ["O", 0.8441, 0.6945, 0.6222]]}, "definitions": "The barrier for holes is the channel's valence edge less the insulator's, and that for electrons is the insulator's conduction edge less the channel's. By our own rule, the glass's valence edge passes over one filled level for every 20 anions, which in oxides usually puts it 0.2 to 0.7 eV under the highest, and with nitrogen can put it further. Its conduction edge passes over up to as many empty levels that are spread over fewer than ten atoms.", "run_times": ["r²SCAN and HSE06 on the channel's crystal (4 atoms): 11 s on 16 vCPUs (Intel Xeon).", "melt, quench and vibrations of the glass with PET-MAD, 6 runs (108 atoms): 1,109 to 1,247 s each on 4 vCPUs (Intel Xeon).", "r²SCAN relaxation of the glass in the DFT code, 6 runs (108 atoms): 198 to 375 s each on 16 vCPUs (AMD EPYC, Intel Xeon).", "levels of the glass in the DFT code, once with HSE06 and twice with dielectric-dependent PBE0, 6 runs (108 atoms): 497 to 1,147 s each on 16 vCPUs (Intel Xeon).", "melt and quench of the insulator on the channel with PET-MAD, 10 runs (285 atoms): 756 to 1,455 s each on 16 vCPUs (AMD EPYC, Intel Xeon).", "r²SCAN relaxation of the stack in the DFT code, 10 runs (375 atoms): 367 to 1,126 s each on 16 vCPUs (AMD EPYC, Intel Xeon)."]}